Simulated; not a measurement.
{"formula": "Ca2AuSb", "space_group": "Fm-3m", "property": "point defect", "of": {"defect": "Se on Sb's site"}, "method": {"name": "HSE06 supercell at one k-point, with the atoms held where r²SCAN+rVV10 left them after a search in PBEsol, and corrected for its size", "program": "VASP 6.6.1, with our DFT code for the band gap and the permittivities, and pydefect 0.10.1 for the correction"}, "notes": ["Only the nearest neighbours are listed, so longer bonds may be left out.", "A shallow level's depth isn't the hybrid's own, since the model takes its mass and permittivity from the study in r²SCAN.", "The remaining notes are on the crystal's structure and ground state.", "The ground state's two gaps alone don't show whether spin–orbit coupling has inverted the bands.", "Without spin–orbit coupling, a narrow gap in r²SCAN+rVV10 of a compound of Sb, Te, Hg or Tl can be too wide as well as too narrow.", "With spin–orbit coupling a gap in r²SCAN+rVV10 is usually too narrow, unless the bands are inverted, so it needn't be nearer the real one than the gap without."], "caution": "Some of these results are doubtful; see the notes after them.", "values": {"host_band_gap_eV": 0.36, "stable_charges": [1, 0], "transition_levels": [{"charges": "+1/0", "above_valence_band_eV": 0.36, "below_conduction_band_eV": 0.0, "kind": "shallow donor"}]}, "structure": {"cell": {"a": 7.446}, "sites": [["Ca", "8c", 0.25, 0.25, 0.25], ["Au", "4a", 0, 0, 0], ["Sb", "4b", 0.5, 0.5, 0.5]], "relaxed_in": "r²SCAN+rVV10", "starting_structure": "a calculated one from the Open Quantum Materials Database"}, "ground_state": {"method": "r²SCAN+rVV10", "program": "our DFT code", "energy_above_hull_meV_per_atom": 43, "magnetic_order": "none"}, "notes_on_the_results": {"notes": ["Charges from +1 to −1 were calculated, in a supercell of 48 atoms whose images lie 10.5 Å apart. There, at one mean-value k-point, away from Γ, VASP relaxed ten defect structures with PBEsol, and then, with r²SCAN+rVV10, the best at each charge that the defect held. A relaxation stops, often at its first step in the second functional, once it is predicted to gain under 4 meV more in the first or 8 meV in the second, and that gain is counted. One that runs out of steps may have up to 50 meV left. The size correction (after Kumagai and Oba) uses a static permittivity of 47. Across a direct gap of only 0.50 eV that permittivity may be too large, and so the correction too small.", "VASP then ran HSE06 on three of the defect's structures and on the perfect cell, with the atoms held. Those are the states that were stable in r²SCAN or might become so, and the hybrid hasn't tested any other charge. The valence-band top is the perfect cell's highest level, moved by r²SCAN's step from its k-point to the true top, and the gap of 0.4 eV is HSE06's by our DFT code. These values leave out spin–orbit coupling, which narrows the ground state's gap by 0.38 eV.", "As the Fermi level rises through the gap, the defect's charge goes from +1 to 0. (+1/0) is shallow: no deeper state of its electron was found, and a hydrogen-like model with a calculated band mass of 0.38 free-electron masses binds it by under 0.01 eV. No negative state was found to be stable in the gap (though the crossing (+1/−1) lies only 0.24 eV inside the conduction band).", "Counting from the valence-band top, the study from r²SCAN+rVV10's energies, in the same gap, has (+1/0) at 0.31 eV.", "At a charge of +1, it has 8 Ca at 3.15 to 3.18 Å and 6 Au at 3.77 to 3.80 Å, where Sb had 8 Ca at 3.22 Å and 6 Au at 3.72 Å.", "At a charge of −1 the extra electrons spread widely from each of the search's usual starting structures that settled in PBEsol, whose conduction band lies too low. So four distorted starting structures were relaxed again at a k-point where that band lies 0.19 eV higher. None gave a settled structure with those electrons localised in the gap. A DX centre isn't ruled out.", "The remaining notes are on the crystal's structure and ground state.", "Another structure of this formula, one from our own calculations in space group P2_1/m, lies 42 meV per atom below the crystal."], "on_the_method": {"known_error": "Twenty donors' levels were 0.13 eV from measured ones on average, but the eight deeper than 0.1 eV were 0.3 off and the worst 1.2."}}, "run_times": {"this_property": ["Our DFT code, r²SCAN single point, 2 runs (4 atoms): 5 s (5×5×5 k-mesh) and 6 s (7×7×7 k-mesh) on 4 vCPUs (AMD EPYC).", "Our DFT code, r²SCAN single point with band energies, 4 runs (4 atoms, 6×6×6 k-mesh): from 6 s (bands at 18 k-points) to 7 s (bands at 21 k-points) on 4 vCPUs (AMD EPYC), summing to 26 s.", "Our DFT code, HSE06 single point with band energies (4 atoms, 5×5×5 k-mesh, bands at 3 k-points): 13 s on 16 vCPUs (AMD EPYC).", "Our DFT code, r²SCAN single point with band energies (4 atoms, 6×6×6 k-mesh, bands at 4 k-points): 6 s on 4 vCPUs (Intel Xeon).", "Our DFT code, r²SCAN DFPT Γ-point phonons, permittivity and Born charges with their ground state (4 atoms, 7×7×7 k-mesh, 11×11×11 k-mesh for the density and further k-points of its own for the field's response): 2.2 min on 4 vCPUs (Intel Xeon).", "pydefect, finite-size charge corrections, 12 runs: 2 to 3 s each on 4 vCPUs, summing to 26 s.", "Its runs, timed or not, include those on the perfect crystal, and the semilocal search for the defect's structures."]}}